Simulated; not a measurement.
{"property": "core-level binding energies and their shifts (XPS)", "surface": "Ru(0001), with a quarter layer of O in hcp hollows (2×2)", "species": "SiMe2(NMe2)2 (bis(dimethylamino)dimethylsilane), adsorbed whole. 2 of its H are each bonded to 1 Ru of the surface.", "structure_from": "r²SCAN+rVV10 in our DFT code relaxed it, after a search with a learned potential. It's the lowest structure found in which the adsorbate stays whole, and its reactions, which may lead lower, weren't searched for. In that functional it lies at -1.54 eV from the clean slab and the free adsorbate.", "series": ["Core levels after adsorption of SiMe2(NMe2)2 on metals with adsorbed O, changing the metal, with its usual cover of O", "Core levels after adsorption of SiMe2(NMe2)2 on the metals, nitrides and oxides that meet in selective deposition, changing the surface", "Core levels after adsorption of SiMe2(NMe2)2 on Ru(0001), changing how the surface is ended"], "slab": "The slab was cut from the bulk crystal, with 4 atomic layers. The lowest 2 are held at the bulk's places. Here its cell has 64 Ru, 4 O, Si, 6 C, 18 H and 2 N in all, on 1.01 nm², which makes 0.99 of the added species per nm².", "definition": "A binding energy is the energy that takes one electron out of that atom's core shell, with the other electrons relaxed and the nuclei held, as in the main line of an X-ray photoelectron spectrum (XPS). It counts from the Fermi level. For a shift from a gas, the clean face's work function is added. A shift is this line less the other, so that a positive one is a higher binding energy. Its initial-state part is the change in the depth of the shell's Kohn–Sham level without a hole, and its final-state part is the rest, which is negative where the hole is better screened. Satellites, multiplets and vibrations are left out.", "method": "Plane-wave PAW DFT in VASP 6.6.1, in r²SCAN, RPBE and PBEsol, all on that one structure, with a cutoff of 450 eV, real-space projectors, Gaussian smearing of 0.15 eV, a shifted 3×3 mesh, and the Coulomb kernel cut off across the vacuum. The PAW files are Ru, O, Si_GW, C, H and N_GW. Each energy is the difference of two self-consistent total energies, with and without the hole (ΔSCF). The hole is spherical and has no spin, and the rest of the core is frozen. The runs have no spin. The electron goes to the Fermi level. Our own classical correction, for a charge and its mirror image with the calculated dipole, takes out the repulsion of the hole's periodic images. Charges are Bader's, from critic2, and count the hole's own. They're only a rough guide to a shift, since a hole makes its atom's basin swell, and the border between two atoms of one element moves easily. So a species' gain of Bader electrons overstates what the hole draws from the slab, most of all where its atom is bonded to the surface. A bond here is a distance within about 0.4 Å of the sum of two covalent radii.", "scale": "The calculation gives only differences, so each functional is made to match one measured line of each element, which no shift depends on: Si 2p3/2 at 107.1 eV in SiH4 gas (our estimate from the 107.3 eV that Ozaki et al., 2016 give for Si 2p, which we take for the doublet's centre); N 1s at 405.52 eV in NH3 gas (as given by Jana and Herbert, 2023); C 1s at 290.84 eV in CH4 gas (as given by Wang and Chong, 2025); Ru 3d5/2 at 280 eV from the Fermi level in ruthenium (as given by the X-Ray Data Booklet).", "known_errors": "Our lab check was on faces of metals, clean and with atoms or small molecules. r²SCAN missed 19 measured shifts of the substrate's own top atoms by 0.07 eV on average, or 20% of their mean size (RPBE by 0.06 eV and PBEsol by 0.06 eV), and by 0.1 at most, and had the right sign in 15 of the 15 of 0.2 eV or more. It missed 34 binding energies by 0.20 eV on average, or 0.05% (RPBE by 0.26 eV and PBEsol by 0.27 eV), and by 0.7 at most. In a change of those from one species or surface to another it missed by 0.29 eV, or 23% of the changes' mean size. That met our own marks. It had no case like this one, with such a species on this sort of substrate, so these values' errors may be larger. On the molecules by which we chose the PAW files, r²SCAN's shifts differed on average from those of all-electron PySCF, whose whole core relaxes, by 0.18 eV for Si (7%; 6 molecules; 0.11 eV in the final-state part alone), 0.04 eV for N (1%; 8 molecules; 0.02 eV in the final-state part alone), 0.05 eV for C (1%; 10 molecules; 0.03 eV in the final-state part alone) and 0.34 eV for Ru (5%; 3 molecules; 0.07 eV in the final-state part alone). In tests on Al, Cu or Ru, a line moved by 0.02 eV on average and 0.07 at most with the holes twice as far apart, at the same coverage (6 holes, in PBEsol); by 0.01 eV on average and 0.02 at most with a finer k-mesh (6 holes, in PBEsol); by 0.04 eV on average and 0.14 at most with a cutoff of 600 eV and exact projectors (6 holes, in r²SCAN). At the top of a tall species the holes' distance moved one by 0.11 eV. No thicker slab of a metal was tested. No shift of a surface species from a free molecule was checked against measurements, and such a one also has the error of the face's vacuum level. The lines are for this coverage, and include the field of the species in the other cells. In three PBEsol tests outside metals, a quarter of the coverage moved a line by 0.14 to 0.37 eV, or 14 to 27% of the species' change to the vacuum level. A line also depends on its structure: bonds 0.02 Å shorter moved one molecule's Hf 4f by 0.22 eV.", "substrate": {"about": "Its own lines are of a hole in a supercell of 96 atoms of the bulk crystal, at the slab's calculated lattice. The scales' crystals have lattices of their own, so even a pure metal's line can differ a little from the one that sets its scale.", "binding_energy_eV": {"Ru 3d5/2": {"r²SCAN": 279.99, "RPBE": 280.0, "PBEsol": 279.99}}, "clean_face's_work_function_eV": {"r²SCAN": 5.21, "RPBE": 5.02, "PBEsol": 5.3}, "work_function_with_the_species_in_r²SCAN_eV": 3.87}, "lines": [{"line": "Si 2p3/2", "atom": "Si1", "which_is": "Si in SiMe2(NMe2)2, bonded to 2 N and 2 C", "atoms_like_it_with_itself": 1, "bond_lengths_ang": {"N": [1.75, 1.75], "C": [1.86, 1.87]}, "height_over_the_clean_face's_outermost_heavy_atom_ang": 3.2, "doubt": "With a hole in every cell the work function is under 2 eV, so the species probably draws too many electrons. In one such test, putting the holes twice as far apart cut those by 30%, and the line by 0.11 eV.", "binding_energy_eV": {"r²SCAN": 101.06, "RPBE": 101.08, "PBEsol": 100.98}, "shifts": [{"from": "free SiMe2(NMe2)2's Si bonded to 2 N and 2 C", "eV": {"r²SCAN": 0.33, "RPBE": 0.24, "PBEsol": 0.38}, "initial-state_part_in_r²SCAN_eV": 1.87, "final-state_part_in_r²SCAN_eV": -1.54}], "in_r²SCAN": {"bader_charge_without_and_with_the_hole_e": [2.94, 2.47], "species'_gain_of_bader_electrons_with_the_hole": 0.43, "correction_for_the_hole's_images_already_included_eV": -0.22}}, {"line": "N 1s", "atom": "N2", "which_is": "N in SiMe2(NMe2)2, bonded to 2 C and Si", "atoms_like_it_with_itself": 2, "bond_lengths_ang": {"C": [1.41, 1.45], "Si": [1.75]}, "height_over_the_clean_face's_outermost_heavy_atom_ang": 2.6, "binding_energy_eV": {"r²SCAN": 398.41, "RPBE": 398.45, "PBEsol": 398.52}, "shifts": [{"from": "free SiMe2(NMe2)2's N bonded to 2 C and Si", "eV": {"r²SCAN": -0.03, "RPBE": -0.13, "PBEsol": 0.01}, "initial-state_part_in_r²SCAN_eV": 2.01, "final-state_part_in_r²SCAN_eV": -2.04}], "in_r²SCAN": {"bader_charge_without_and_with_the_hole_e": [-1.54, -1.34], "species'_gain_of_bader_electrons_with_the_hole": 0.43, "correction_for_the_hole's_images_already_included_eV": -0.13}}, {"line": "C 1s", "atom": "C3", "which_is": "C in SiMe2(NMe2)2, bonded to 3 H and N", "atoms_like_it_with_itself": 2, "bond_lengths_ang": {"H": [1.09, 1.1, 1.1], "N": [1.45]}, "height_over_the_clean_face's_outermost_heavy_atom_ang": 2.7, "doubt": "With a hole in every cell the work function is under 2 eV, so the species probably draws too many electrons. In one such test, putting the holes twice as far apart cut those by 30%, and the line by 0.11 eV.", "binding_energy_eV": {"r²SCAN": 285.63, "RPBE": 285.67, "PBEsol": 285.57}, "shifts": [{"from": "free SiMe2(NMe2)2's C bonded to 3 H and N", "eV": {"r²SCAN": -0.16, "RPBE": -0.24, "PBEsol": -0.1}, "initial-state_part_in_r²SCAN_eV": 1.56, "final-state_part_in_r²SCAN_eV": -1.72}], "in_r²SCAN": {"bader_charge_without_and_with_the_hole_e": [0.41, -0.74], "species'_gain_of_bader_electrons_with_the_hole": 0.4, "correction_for_the_hole's_images_already_included_eV": -0.15}}, {"line": "C 1s", "atom": "C4", "which_is": "C in SiMe2(NMe2)2, bonded to 3 H and N", "atoms_like_it_with_itself": 2, "bond_lengths_ang": {"H": [1.09, 1.1, 1.16], "N": [1.41]}, "height_over_the_clean_face's_outermost_heavy_atom_ang": 1.8, "binding_energy_eV": {"r²SCAN": 285.19, "RPBE": 285.16, "PBEsol": 285.1}, "shifts": [{"from": "free SiMe2(NMe2)2's C bonded to 3 H and N (the mean of 2 such atoms, at 291.07 eV in r²SCAN)", "eV": {"r²SCAN": -0.67, "RPBE": -0.82, "PBEsol": -0.64}, "initial-state_part_in_r²SCAN_eV": 1.97, "final-state_part_in_r²SCAN_eV": -2.64}], "in_r²SCAN": {"bader_charge_without_and_with_the_hole_e": [0.41, -0.73], "species'_gain_of_bader_electrons_with_the_hole": 0.48, "correction_for_the_hole's_images_already_included_eV": -0.04}}, {"line": "C 1s", "atom": "C5", "which_is": "C in SiMe2(NMe2)2, bonded to 3 H and Si", "atoms_like_it_with_itself": 2, "bond_lengths_ang": {"H": [1.09, 1.09, 1.09], "Si": [1.87]}, "height_over_the_clean_face's_outermost_heavy_atom_ang": 5.0, "doubt": "With a hole in every cell the work function is under 2 eV, so the species probably draws too many electrons. In one such test, putting the holes twice as far apart cut those by 30%, and the line by 0.11 eV. The hole draws much of an electron from the slab, although it lies over 4 Å above the surface. That state may be weak in a spectrum, whose main line would then lie higher.", "binding_energy_eV": {"r²SCAN": 284.97, "RPBE": 284.95, "PBEsol": 284.95}, "shifts": [{"from": "free SiMe2(NMe2)2's C bonded to 3 H and Si", "eV": {"r²SCAN": 0.6, "RPBE": 0.42, "PBEsol": 0.62}, "initial-state_part_in_r²SCAN_eV": 1.5, "final-state_part_in_r²SCAN_eV": -0.9}], "in_r²SCAN": {"bader_charge_without_and_with_the_hole_e": [-0.7, -1.42], "species'_gain_of_bader_electrons_with_the_hole": 0.6, "correction_for_the_hole's_images_already_included_eV": -0.22}}, {"line": "Ru 3d5/2", "atom": "Ru6", "which_is": "surface Ru bonded to H and 9 Ru", "atoms_like_it_with_itself": 2, "bond_lengths_ang": {"H": [1.94], "Ru": "2.56 to 2.71"}, "height_over_the_clean_face's_outermost_heavy_atom_ang": -1.2, "binding_energy_eV": {"r²SCAN": 279.56, "RPBE": 279.58, "PBEsol": 279.6}, "shifts": [{"from": "the substrate's own line", "eV": {"r²SCAN": -0.44, "RPBE": -0.42, "PBEsol": -0.39}, "initial-state_part_in_r²SCAN_eV": -0.41, "final-state_part_in_r²SCAN_eV": -0.03}], "in_r²SCAN": {"bader_charge_without_and_with_the_hole_e": [0.0, -0.28], "correction_for_the_hole's_images_already_included_eV": 0.0}}], "agreement_of_the_functionals": {"shifts_whose_sign_they_agree_on": 5, "shifts_whose_sign_they_disagree_on": 0, "other_shifts_within_0.1_eV_of_zero_in_one_or_more": 1, "their_mean_span": "0.14 eV, or 37% of the shifts' mean size"}, "clean_face's_top_atoms'_binding_energies_in_r²SCAN_eV": ["Ru bonded to O and 9 Ru, 1.1 Å deep: 280.10", "Ru bonded to 9 Ru, 1.2 Å deep: 279.49", "Ru bonded to 12 Ru, 3.2 Å deep: 280.20"], "structure": {"about": "In Å, with z along the outward normal. The atoms with lines are numbered, and the rest of the species and the slab's nearest atoms follow.", "cell_ang": [[10.788, 0.0, 0.0], [-5.394, 9.343, 0.0], [0.0, 0.0, 23.0]], "atoms": ["Si1 0.00 0.00 0.00", "N2 1.33 -0.96 -0.61", "C3 2.71 -0.53 -0.44", "C4 1.22 -2.11 -1.41", "C5 0.31 0.19 1.83", "Ru6 1.50 -2.23 -4.40", "C -1.58 -0.91 -0.35", "H -1.55 -1.91 0.09", "H -2.43 -0.39 0.10", "H -1.78 -1.02 -1.42", "H -0.51 0.73 2.30", "H 1.23 0.72 2.06", "H 0.39 -0.80 2.30", "C 0.90 2.61 -0.44", "N -0.16 1.63 -0.61", "C -1.23 2.11 -1.41", "H 0.49 3.56 -0.07", "H 1.65 2.26 0.26", "H 1.40 2.82 -1.40", "H -1.57 3.10 -1.09", "H -2.06 1.42 -1.47", "H -0.86 2.30 -2.49", "H 0.20 -2.50 -1.47", "H 1.91 -2.91 -1.10", "H 1.56 -1.88 -2.49", "H 2.78 0.27 0.30", "H 3.13 -0.16 -1.38", "H 3.33 -1.36 -0.09", "Ru -1.19 2.42 -4.40", "O -3.87 0.87 -3.17", "O -1.18 -3.79 -3.17", "Ru 0.13 -1.45 -6.41", "Ru 2.89 -1.45 -6.41", "Ru 1.51 -3.83 -6.40", "O 1.50 0.87 -3.19", "Ru 0.08 0.05 -4.34", "Ru 2.94 0.05 -4.32", "Ru 0.24 -4.63 -4.31", "Ru -1.20 -2.16 -4.33", "Ru 2.78 -4.62 -4.32", "Ru 4.21 -2.15 -4.32", "Ru 1.52 2.52 -4.32", "Ru -2.46 0.04 -4.33", "O 4.21 -3.80 -3.17", "Ru 0.24 4.73 -4.32", "Ru 1.50 -6.83 -4.31"]}, "run_times": ["the ground state of a slab in VASP, in PBEsol and then RPBE and then r²SCAN (95 atoms): 2,068 s on 16 vCPUs (AMD EPYC).", "a core hole of a slab in VASP, in PBEsol and then RPBE and then r²SCAN, 6 runs (95 atoms): 1,322 to 4,367 s each on 16 vCPUs (AMD EPYC)."]}